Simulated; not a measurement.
{"formula": "Cd4Te3Se", "space_group": "P-43m", "property": "point defect", "of": {"defect": "Te on Cd's site"}, "method": {"name": "HSE06 supercell at one k-point, with the atoms held where r²SCAN+rVV10 left them after a search in PBEsol, and corrected for its size", "program": "VASP 6.6.1, with our DFT code for the band gap and the permittivities, and pydefect 0.10.1 for the correction", "known_error": "This sort of defect wasn't checked systematically, but donors' levels deeper than 0.1 eV were 0.3 eV from measured ones on average, and anion vacancies' 0.5 eV."}, "notes": ["Charges from +4 to −2 were calculated, in a supercell of 48 atoms whose images lie 11.1 Å apart. There, at one mean-value k-point, away from Γ, VASP relaxed 28 defect structures with PBEsol, and then, with r²SCAN+rVV10, the best at each charge that the defect held. A relaxation stops, often at its first step in the second functional, once it is predicted to gain under 4 meV more in the first or 8 meV in the second, and that gain is counted. One that runs out of steps may have up to 50 meV left. The size correction (after Kumagai and Oba) uses a static permittivity of 10.5.", "The remaining notes are on the crystal's structure and ground state.", "Without spin–orbit coupling, a narrow gap in r²SCAN+rVV10 of a compound of Sb, Te, Hg or Tl can be too wide as well as too narrow.", "With spin–orbit coupling a gap in r²SCAN+rVV10 is usually too narrow, so it needn't be nearer the real one than the gap without."], "caution": "Some of these results are doubtful; see the notes after them.", "structure": {"cell": {"a": 6.414}, "sites": [["Cd", "4e", 0.2409, 0.2409, 0.2409], ["Te", "3c", 0, 0.5, 0.5], ["Se", "1a", 0, 0, 0]], "relaxed_in": "r²SCAN+rVV10", "starting_structure": "an ordered model of a disordered alloy, made by putting other elements into a structure from the Materials Project or the Crystallography Open Database and relaxing it with the learned potential PET-OMat"}, "values": {"host_band_gap_eV": 1.44, "stable_charges": [2, 1, 0], "transition_levels": [{"charges": "+2/+1", "above_valence_band_eV": 0.28, "below_conduction_band_eV": 1.17}, {"charges": "+1/0", "above_valence_band_eV": 0.4, "below_conduction_band_eV": 1.04}]}, "ground_state": {"method": "r²SCAN+rVV10", "program": "our DFT code", "energy_above_hull_meV_per_atom": 11, "magnetic_order": "none"}, "notes_on_the_results": {"notes": ["VASP then ran HSE06 on five of the defect's structures and on the perfect cell, with the atoms held. Those are the states that were stable in r²SCAN or might become so, and the hybrid hasn't tested any other charge. The valence-band top is the perfect cell's highest level, moved by r²SCAN's step from its k-point to the true top, and the gap of 1.4 eV is HSE06's by our DFT code. These values leave out spin–orbit coupling, which narrows the ground state's gap by 0.23 eV.", "As the Fermi level rises through the gap, the defect's charge goes from +2 to +1, then 0. (+2/+1) lies 0.28 eV above the valence-band top and 1.17 eV below the conduction-band bottom. (+1/0) lies 0.40 eV above the valence-band top and 1.04 eV below the conduction-band bottom. No negative state was found to be stable in the gap (though the crossing (0/−1) lies only 0.27 eV inside the conduction band).", "Counting from the valence-band top, the study from r²SCAN+rVV10's energies, in the same gap, has (+2/+1) at 0.23 eV; (+1/0) at 0.39 eV.", "At a charge of +2, it has 1 Se at 2.88 Å and 3 Te at 2.91 Å, where Cd had 1 Se at 2.68 Å and 3 Te at 2.81 Å. At a charge of +1, with one unpaired electron and 59% of the atoms' spin on one Te and one Se, it has 3 Te at 2.91 Å and 1 Se at 3.33 Å, where Cd had 1 Se at 2.68 Å and 3 Te at 2.81 Å, and lies 0.6 Å off the site. At a charge of 0, it has 3 Te at 2.90 to 2.94 Å, where Cd had 1 Se at 2.68 Å and 3 Te at 2.81 Å, and lies 1.1 Å off the site.", "That near the valence-band top, and at so high a charge, (+2/+1) may not lie in the gap at all, given the error of the correction for the cell's size.", "Places off the site weren't searched at a charge of +4, and so small an ion may lie lower at one. Only the nearest neighbours are listed, so longer bonds may be left out.", "The charge +1 is stable by only 0.06 eV, which is within this method's error, so it may not be stable at all.", "Another form of this crystal is 3 meV per atom lower, so this one may be unstable to a distortion that this supercell can't hold."]}, "run_times": {"this_property": ["Our DFT code, r²SCAN single point, 2 runs (8 atoms): 7 s (32 k-points) and 11 s (128 k-points) on 4 vCPUs (AMD EPYC).", "Our DFT code, r²SCAN single point with band energies, 3 runs (8 atoms): from 4 s (32 k-points, bands at 2 k-points) to 10 s (5×5×5 k-mesh, bands at 4 k-points) on 4 vCPUs (AMD EPYC), summing to 21 s.", "Our DFT code, HSE06 single point (8 atoms, 54 k-points): 25 s on 16 vCPUs (AMD EPYC).", "Our DFT code, r²SCAN DFPT Γ-point phonons, permittivity and Born charges with their ground state (8 atoms, 5×5×5 k-mesh, 7×7×7 k-mesh for the density and further k-points of its own for the field's response): 68 s on 16 vCPUs (AMD EPYC).", "pydefect, finite-size charge corrections, 29 runs: 2 to 3 s each on 4 vCPUs (AMD EPYC), summing to 59 s.", "Its runs, timed or not, include those on the perfect crystal, and the semilocal search for the defect's structures."]}}